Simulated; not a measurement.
{"formula": "KCdIrCl6", "space_group": "P312", "property": "spin–orbit splittings at the band edges", "method": {"name": "r²SCAN with spin–orbit coupling", "program": "dft", "known_error": "In our tests on 11 semiconductors with no atom heavier than tellurium, r²SCAN's split-off energies were typically 5% under the measured ones (in Carrier and Wei, arXiv:cond-mat/0403409), while its gaps are usually too narrow, and its spin splittings have had only one test against measurement (Sakano et al., arXiv:1205.3005)."}, "notes": ["The bands, and so the gap, were made self-consistent with spin–orbit coupling, with no atom moved.", "Coordinates of k are in the reciprocal axes of the conventional cell.", "The remaining notes are on the crystal's structure and ground state.", "In our tests on compounds of Rh, Ir, Pd, Pt or Au with oxygen or a halogen, the gap in r²SCAN+rVV10 was typically 30 to 50% narrower than HSE06's, which may itself be too wide.", "With spin–orbit coupling a gap in r²SCAN+rVV10 is usually too narrow, so it needn't be nearer the real one than the gap without."], "values": {"r²SCAN_gap_without_the_coupling_eV": 2.57, "r²SCAN_gap_with_the_coupling_eV": 2.4, "valence_top_at": "H", "conduction_bottom_at": "near k = (0.67, −0.33, 0.33)", "valence_spin_splitting_meV": 57, "conduction_spin_splitting_meV": 13}, "structure": {"cell": {"a": 6.499, "c": 6.654}, "sites": [["K", "1a", 0, 0, 0], ["Cd", "1d", "1/3", "2/3", 0.5], ["Ir", "1f", "2/3", "1/3", 0.5], ["Cl", "6l", 0.3794, 0.0325, 0.7057]], "relaxed_in": "r²SCAN+rVV10", "starting_structure": "a calculated one from the Alexandria database"}, "ground_state": {"method": "r²SCAN+rVV10", "program": "dft", "energy_above_hull_meV_per_atom": 29, "magnetic_order": "none"}, "notes_on_the_results": {"notes": ["Without the coupling, the valence edge at L has three levels within 472 meV. With it, the second pair of levels there lies 478 meV lower than the first, and the third 827 meV lower. The closest fit to one threefold level has a split-off energy of 566 meV, with the reverse of the coupling's sign in p orbitals. That doesn't count as a value, since levels so far apart may be unrelated, and fit by chance.", "Without the coupling, the conduction edge isn't a threefold level that lies clear of the other bands, so it gets no split-off energy.", "Spins at the valence edge: the band's two branches lie 57 meV apart. The edge is a valley away from the k-points at which time reversal makes them meet, so it has no linear coefficient. Of such points the band comes nearest to the edge at L, 20 meV lower, near which its branches part by 2αk, with α of 0.14 eV Å across [0 0 1] and next to nothing along it.", "Spins at the conduction edge: the band's two branches lie 13 meV apart, with their spins along [0 0 1]. The edge is a valley away from the k-points at which time reversal makes them meet, so it has no linear coefficient. Of such points the band comes nearest to the edge at L, 38 meV higher, near which its branches part by 2αk, with α of 0.07 eV Å along [0 1 0], under 0.05 along [0 0 1], and next to nothing at right angles to both."]}, "run_times": {"this_property": ["r²SCAN single point, 2 runs (9 atoms): 6 s (4×4×4 k-mesh) and 18 s (192 k-points) on 4 vCPUs.", "r²SCAN single point with band energies, 3 runs (9 atoms, 4×4×4 k-mesh): from 10 s (bands at 33 k-points) to 15 s (bands at 60 k-points) on 4 vCPUs (AMD EPYC), summing to 38 s.", "r²SCAN+SOC single point with band energies (9 atoms, 4×4×4 k-mesh, with a search for the band edges over many further k-points): 28 s on 16 vCPUs (AMD EPYC).", "Together these used 12 vCPU-minutes."]}}